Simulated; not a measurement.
{"material": "amorphous SiO₂/largely crystalline HfO₂ with an oxide layer of 50% Cs and 50% Nb", "family": "dipole layers between amorphous silica and largely crystalline hafnia", "design": {"dopant": "Cs", "codopant": "Nb", "share": 50}, "added_cations_1e14_per_cm2": {"Cs": 3.63, "Nb": 3.63}, "method": "Learned potentials made this structure. NEP89 quenched the two films, and PET-MAD relaxed them, and then, with every mass set to 25 u, melted the middle of the stack at 5000 K, held it at 3200 K for 4.5 ps, cooled it to 1400 K in 9 ps and then to 100 K, and relaxed it. r²SCAN at 500 eV (PAW, Γ point, dipole correction) then relaxed it for up to 12 steps, towards 0.12 eV/Å. Atoms tagged 0 stayed where the potentials put them, and those tagged 2 moved as one body. The undoped stacks' and crystalline oxides' values were calculated beforehand in the DFT code, with the same PAW files. A threshold shift is the vacuum step of a blank, which is the same stack with a layer of HfO₂, less this stack's.", "check_against_measurements": "This method missed its check: for six elements, differences between mean shifts were 0.32 V off, where 0.25 was allowed and predicting no change gives 0.44. That supports a large change's direction, and not its size. The other quantities are unchecked. No measured shift was compared for Cs. No measured shift was compared for Nb.", "limits": "There is no silicon channel, gate metal or fixed charge, and the layer was put at the interface by hand. The potentials have no explicit long-range electrostatics. PET-MAD's energies favour large dipoles more than r²SCAN's do, so it probably exaggerates differences between layers. The slab's free faces can set its gap. The melt's height is fixed by an assumed volume for each oxide, which the added thickness mostly repeats.", "note": "This is one small glass. Its step scatters from glass to glass by 0.6 to 1.2 V, depending on the layer, so only the mean of many is a prediction. A state's shares are as the DFT code divides it among the atoms, and another division would give other shares.", "zero_of_the_shifts": "The blank only adds HfO₂ to HfO₂, which should shift nothing, yet its vacuum step lies 0.26 ± 0.05 V from that of the stack with no layer, for an unknown cause. So the zero of these shifts is unsure by about that much, and those from the blank were mostly more negative than the measured ones.", "threshold_shift_of_all_cells_V": {"mean": -1.12, "standard_error": 0.103, "cells": 126, "mean_from_the_stack_with_no_layer": -0.86}, "r2SCAN": {"vacuum_step_hafnia_less_silica_eV": -1.019, "slab_gap_eV": 2.853, "highest_filled_state_shares": {"O": 0.92, "Si": 0.0, "Hf": 0.04, "Nb": 0.0, "Cs": 0.03}, "lowest_empty_state_shares": {"O": 0.3, "Si": 0.0, "Hf": 0.05, "Nb": 0.64, "Cs": 0.01}, "threshold_shift_V": -0.271, "largest_force_left_eV_per_angstrom": 0.195, "dopants": {"Cs": {"effective_coordination_number": 4.7, "oxygen_bond_angstrom": 3.071, "share_of_its_oxygens_on_Si": 0.31, "share_of_its_oxygens_on_Hf": 0.56}, "Nb": {"effective_coordination_number": 5.49, "oxygen_bond_angstrom": 1.972, "share_of_its_oxygens_on_Si": 0.05, "share_of_its_oxygens_on_Hf": 0.85}}, "Si_O_Si_bridges": 48, "oxygens_on_one_Si": 1, "O_O_bonds": 0}, "structure_from_the_learned_potentials": {"cell_angstrom": [10.5, 10.5, 30.0], "elements": "O O O Si O Si Si Si Si O O O Si O O Si O O Si O Si O O Si O Si O Si O Si O O O O O Si O O Si O Si O O O O O O Si O O O O O O O Si O Si Si Si Si O Si O O O O O Si O O O O Hf O Hf Hf O O O O O O O O O Hf Hf O O O Hf O Hf O O O O Hf O Hf O O O Hf O Hf Hf O O O O Hf Hf Hf O Hf Hf O Hf O O O Hf Hf Hf O O O Hf O Hf O O O O O O O O Hf O O O O Nb O Cs Cs O O Cs O Nb O Nb O O O O O O Nb Cs", "tags": "10100111100101111100001100001000111111010101001000010001111010110101010022122122122221112121112222212211211121221221111211112212122111212111122211111111111111111111", "positions_angstrom": [[2.954, 5.316, 10.09], [8.64, 5.703, 7.517], [2.297, 9.833, 9.115], [5.654, 4.928, 6.707], [6.681, 10.021, 8.816], [5.96, 0.928, 9.078], [0.085, 5.508, 11.378], [2.715, 6.433, 11.265], [1.655, 4.836, 9.205], [6.353, 4.644, 8.153], [8.553, 8.902, 7.398], [0.929, 2.68, 12.386], [1.719, 0.686, 8.498], [8.221, 0.845, 12.055], [7.48, 6.026, 11.898], [9.251, 10.216, 11.433], [4.6, 0.694, 9.952], [0.264, 0.208, 11.798], [2.967, 1.622, 5.928], [2.766, 3.223, 5.617], [8.082, 9.222, 8.896], [2.188, 3.916, 7.986], [7.882, 7.814, 9.647], [1.328, 1.421, 11.457], [8.873, 7.211, 5.369], [7.969, 4.474, 8.363], [9.904, 9.843, 5.357], [2.728, 4.519, 6.571], [9.584, 4.583, 12.342], [0.227, 0.651, 5.898], [0.451, 7.987, 6.739], [4.494, 1.259, 5.435], [7.267, 3.343, 12.181], [9.103, 10.127, 9.807], [8.268, 4.402, 9.948], [2.941, 8.386, 9.291], [1.357, 1.599, 9.818], [6.501, 8.163, 11.678], [8.563, 2.838, 5.976], [2.86, 1.084, 11.928], [8.208, 5.837, 5.946], [6.875, 1.862, 10.044], [2.876, 1.287, 7.523], [5.559, 1.346, 12.295], [8.455, 3.114, 7.589], [5.592, 3.574, 5.841], [9.666, 6.729, 10.981], [9.53, 8.482, 6.185], [0.432, 0.506, 7.514], [6.58, 5.996, 5.898], [1.726, 0.815, 5.236], [2.1, 7.742, 10.527], [4.114, 5.325, 6.832], [0.811, 6.047, 8.525], [7.326, 1.817, 5.56], [8.078, 7.498, 11.253], [4.347, 9.516, 12.098], [4.325, 0.544, 11.553], [4.951, 8.169, 11.374], [1.43, 6.865, 7.273], [6.994, 1.825, 11.661], [1.761, 5.754, 6.122], [8.093, 4.579, 11.554], [0.541, 4.379, 10.273], [8.563, 4.352, 5.29], [4.097, 6.877, 11.994], [5.712, 1.647, 7.674], [4.492, 8.29, 9.79], [5.797, 2.002, 6.103], [8.856, 8.778, 12.076], [2.737, 7.598, 7.903], [9.898, 2.016, 5.594], [8.133, 2.992, 22.95], [9.606, 9.991, 24.335], [2.639, 4.502, 17.335], [9.608, 2.991, 24.335], [1.769, 8.241, 23.232], [9.07, 6.662, 19.154], [0.402, 4.739, 24.703], [2.882, 6.491, 22.947], [3.83, 6.448, 19.123], [5.603, 6.493, 22.753], [8.461, 1.242, 24.763], [3.21, 4.741, 24.761], [8.131, 6.494, 22.951], [3.846, 2.907, 19.272], [5.319, 2.977, 20.69], [2.678, 8.196, 19.153], [0.402, 8.242, 24.706], [0.13, 4.318, 17.099], [5.602, 9.991, 22.754], [5.322, 9.939, 20.618], [6.713, 4.793, 21.069], [0.06, 6.463, 20.629], [0.356, 2.99, 22.747], [5.65, 1.24, 24.71], [2.884, 2.991, 22.947], [8.462, 8.243, 24.764], [4.356, 2.99, 24.337], [6.697, 9.806, 19.13], [7.019, 1.242, 23.239], [3.209, 1.242, 24.76], [1.452, 10.082, 19.129], [4.163, 1.138, 20.878], [7.021, 4.742, 23.237], [9.381, 8.25, 21.033], [5.26, 6.498, 20.633], [0.092, 9.988, 20.6], [0.353, 9.99, 22.748], [9.43, 4.741, 20.774], [0.354, 6.492, 22.748], [8.462, 4.744, 24.763], [1.028, 6.256, 16.804], [7.017, 8.242, 23.24], [1.771, 4.739, 23.232], [3.9, 10.01, 18.999], [2.762, 4.716, 19.421], [7.891, 1.188, 19.259], [1.458, 4.747, 21.067], [4.353, 9.99, 24.338], [1.245, 6.314, 18.984], [2.342, 7.85, 17.197], [4.215, 4.741, 20.91], [7.877, 4.815, 19.323], [1.77, 1.241, 23.231], [9.607, 6.492, 24.335], [9.103, 3.015, 19.027], [5.651, 4.74, 24.707], [1.515, 1.222, 21.062], [4.354, 6.49, 24.337], [5.605, 2.99, 22.753], [8.962, 3.06, 16.882], [1.438, 8.172, 20.932], [6.76, 8.266, 21.149], [3.209, 8.241, 24.759], [4.203, 8.256, 20.79], [0.401, 1.242, 24.703], [6.706, 1.178, 21.05], [7.788, 1.467, 17.264], [10.039, 7.272, 16.421], [0.009, 2.985, 20.611], [2.881, 9.991, 22.948], [8.13, 9.992, 22.951], [5.649, 8.241, 24.712], [2.82, 1.451, 17.467], [0.457, 3.682, 14.036], [1.474, 5.887, 12.174], [5.241, 3.153, 16.524], [7.773, 6.477, 15.044], [6.659, 6.688, 19.164], [7.746, 4.594, 17.304], [3.918, 9.738, 15.692], [0.058, 1.745, 17.054], [8.014, 8.239, 19.645], [9.363, 3.166, 14.813], [1.555, 2.843, 17.02], [1.399, 2.889, 19.143], [9.458, 1.209, 20.712], [9.13, 9.769, 19.066], [0.895, 5.304, 14.732], [6.62, 2.993, 19.218], [1.723, 2.722, 15.067], [2.798, 1.122, 19.443], [9.923, 9.942, 15.599]]}, "structure_after_r2SCAN": {"cell_angstrom": [10.5, 10.5, 30.0], "elements": "O O O Si O Si Si Si Si O O O Si O O Si O O Si O Si O O Si O Si O Si O Si O O O O O Si O O Si O Si O O O O O O Si O O O O O O O Si O Si Si Si Si O Si O O O O O Si O O O O Hf O Hf Hf O O O O O O O O O Hf Hf O O O Hf O Hf O O O O Hf O Hf O O O Hf O Hf Hf O O O O Hf Hf Hf O Hf Hf O Hf O O O Hf Hf Hf O O O Hf O Hf O O O O O O O O Hf O O O O Nb O Cs Cs O O Cs O Nb O Nb O O O O O O Nb Cs", "tags": "10100111100101111100001100001000111111010101001000010001111010110101010022122122122221112121112222212211211121221221111211112212122111212111122211111111111111111111", "positions_angstrom": [[2.944, 5.325, 10.099], [8.64, 5.703, 7.517], [2.297, 9.831, 9.114], [5.654, 4.928, 6.707], [6.681, 10.021, 8.816], [5.954, 0.924, 9.071], [0.079, 5.432, 11.498], [2.684, 6.433, 11.27], [1.643, 4.835, 9.216], [6.353, 4.644, 8.153], [8.553, 8.902, 7.398], [0.745, 2.539, 12.247], [1.719, 0.686, 8.498], [8.244, 0.834, 11.985], [7.436, 5.992, 11.882], [9.254, 10.176, 11.398], [4.593, 0.673, 9.936], [0.307, 0.048, 11.74], [2.967, 1.622, 5.928], [2.766, 3.223, 5.617], [8.082, 9.222, 8.896], [2.188, 3.916, 7.986], [7.917, 7.804, 9.653], [1.314, 1.303, 11.403], [8.873, 7.211, 5.369], [7.969, 4.474, 8.363], [9.904, 9.843, 5.357], [2.728, 4.519, 6.571], [9.523, 4.473, 12.363], [0.227, 0.651, 5.898], [0.451, 7.987, 6.739], [4.494, 1.259, 5.435], [7.198, 3.337, 12.138], [9.118, 10.121, 9.776], [8.279, 4.387, 9.935], [2.934, 8.382, 9.29], [1.34, 1.588, 9.794], [6.489, 8.142, 11.66], [8.563, 2.838, 5.976], [2.853, 1.068, 11.899], [8.208, 5.837, 5.946], [6.86, 1.867, 10.025], [2.876, 1.287, 7.523], [5.569, 1.3, 12.279], [8.455, 3.114, 7.589], [5.592, 3.574, 5.841], [9.653, 6.658, 11.085], [9.53, 8.482, 6.185], [0.432, 0.506, 7.514], [6.58, 5.996, 5.898], [1.726, 0.815, 5.236], [2.093, 7.752, 10.53], [4.114, 5.325, 6.832], [0.811, 6.047, 8.525], [7.326, 1.817, 5.56], [8.076, 7.456, 11.26], [4.323, 9.494, 12.072], [4.324, 0.525, 11.532], [4.945, 8.151, 11.354], [1.43, 6.865, 7.273], [6.997, 1.805, 11.637], [1.761, 5.754, 6.122], [8.074, 4.556, 11.534], [0.561, 4.388, 10.319], [8.563, 4.352, 5.29], [4.068, 6.884, 12.007], [5.712, 1.647, 7.674], [4.487, 8.263, 9.777], [5.797, 2.002, 6.103], [8.834, 8.759, 12.057], [2.737, 7.598, 7.903], [9.898, 2.016, 5.594], [7.666, 1.636, 22.534], [9.14, 8.635, 23.919], [2.258, 3.144, 16.974], [9.142, 1.635, 23.919], [1.303, 6.884, 22.816], [8.641, 5.299, 18.771], [-0.064, 3.383, 24.286], [2.416, 5.134, 22.531], [3.389, 5.129, 18.729], [5.137, 5.136, 22.337], [7.995, -0.114, 24.347], [2.744, 3.385, 24.345], [7.664, 5.138, 22.535], [3.425, 1.546, 18.86], [4.891, 1.631, 20.273], [2.283, 6.918, 18.801], [-0.065, 6.885, 24.289], [-0.214, 3.058, 16.381], [5.136, 8.635, 22.338], [4.904, 8.617, 20.203], [6.261, 3.441, 20.643], [-0.388, 5.102, 20.233], [-0.111, 1.634, 22.331], [5.184, -0.116, 24.294], [2.418, 1.635, 22.53], [7.995, 6.887, 24.348], [3.89, 1.634, 23.921], [6.293, 8.49, 18.711], [6.553, -0.114, 22.823], [2.742, -0.114, 24.344], [1.028, 8.769, 18.738], [3.708, -0.199, 20.499], [6.555, 3.386, 22.821], [8.93, 6.912, 20.628], [4.824, 5.155, 20.209], [-0.356, 8.65, 20.176], [-0.113, 8.634, 22.332], [8.977, 3.383, 20.393], [-0.113, 5.135, 22.332], [7.996, 3.388, 24.346], [0.548, 5.122, 16.483], [6.551, 6.886, 22.824], [1.305, 3.383, 22.816], [3.483, 8.697, 18.622], [2.333, 3.386, 19.013], [7.465, -0.12, 18.808], [1.008, 3.37, 20.657], [3.887, 8.634, 23.922], [0.806, 4.93, 18.612], [1.883, 6.624, 16.866], [3.778, 3.392, 20.488], [7.454, 3.463, 18.925], [1.304, -0.115, 22.815], [9.14, 5.135, 23.918], [8.745, 1.738, 18.542], [5.184, 3.384, 24.291], [1.064, -0.093, 20.64], [3.888, 5.134, 23.921], [5.139, 1.634, 22.337], [8.566, 1.81, 16.391], [0.986, 6.837, 20.518], [6.325, 6.924, 20.722], [2.742, 6.885, 24.343], [3.783, 6.928, 20.396], [-0.065, -0.114, 24.286], [6.26, -0.166, 20.628], [7.417, 0.184, 16.808], [9.488, 6.054, 16.145], [-0.414, 1.652, 20.179], [2.415, 8.635, 22.532], [7.664, 8.636, 22.535], [5.183, 6.885, 24.296], [2.4, 0.08, 17.031], [0.127, 2.947, 14.024], [1.472, 5.922, 12.227], [4.84, 1.717, 15.998], [6.939, 5.373, 15.087], [6.225, 5.357, 18.737], [7.313, 3.273, 16.909], [2.431, 8.491, 14.693], [-0.334, 0.476, 16.456], [7.587, 6.897, 19.232], [8.889, 2.289, 14.375], [1.219, 1.51, 16.584], [0.958, 1.549, 18.686], [9.011, -0.117, 20.242], [8.725, 8.4, 18.633], [0.87, 4.548, 14.504], [6.218, 1.627, 18.805], [1.399, 1.656, 14.656], [2.375, -0.201, 19.047], [8.941, 8.659, 15.291]]}, "run_times": ["melt and quench of 2 cells with the learned potential PET-MAD, 64 runs (164 atoms): 2,175 to 7,073 s each on 4 vCPUs (AMD EPYC, Intel Xeon).", "r²SCAN relaxation, 127 runs (164 atoms): 113 to 1,420 s each on 16 vCPUs (AMD EPYC, Intel Xeon).", "HSE06 single point, 4 runs (164 atoms): 481 to 994 s each on 16 vCPUs (AMD EPYC, Intel Xeon)."]}